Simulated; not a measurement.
{"formula": "YCuAgSi2", "space_group": "I-4m2", "property": "electric field gradients and quadrupole couplings", "method": {"name": "r²SCAN", "program": "dft", "known_error": "In our tests on 74 crystals, 83 quadrupole couplings of various elements lay typically 10% from the measured ones, and within 25% four times in five, though small ones can be far off."}, "notes": ["The gradients are for atoms at rest. Vzz is the tensor's principal value of largest size. A coupling is the size of eQVzz/h, for the isotope's tabulated quadrupole moment Q (Stone, IAEA, INDC(NDS)-0833, 2021)."], "caution": "Some of these results are doubtful; see the notes after them.", "values": {"sites": {"Y": {"Vzz_1e21_V_per_m2": 1.92, "asymmetry": 0.0}, "Cu": {"Vzz_1e21_V_per_m2": -1.25, "asymmetry": 0.0, "Vzz_axis": "along c", "isotope": "63Cu", "quadrupole_coupling_size_MHz": 6.66, "highest_NQR_line_MHz": 3.33}, "Ag": {"Vzz_1e21_V_per_m2": -3.63, "asymmetry": 0.0}, "Si": {"Vzz_1e21_V_per_m2": 0.76, "asymmetry": 0.13}}}, "structure": {"cell": {"a": 4.055, "c": 10.356}, "sites": [["Y", "2a", 0, 0, 0], ["Cu", "2c", 0, 0.5, 0.25], ["Ag", "2d", 0, 0.5, 0.75], ["Si", "4e", 0, 0, 0.3884]], "relaxed_in": "r²SCAN", "starting_structure": "a calculated one from the Open Quantum Materials Database"}, "ground_state": {"method": "r²SCAN", "program": "dft", "energy_above_hull_meV_per_atom": 43, "magnetic_order": "none"}, "notes_on_the_results": {"notes": ["By Löwdin's projections, Cu's d orbitals hold 9.72 electrons, and dxy + dx²−y² − (dxz + dyz)/2 − dz² is +0.03, with z along the axis of Vzz. These counts move charge from anions to cations, so they compare only between sites with like neighbours, and to about 0.03 electron. A positive imbalance makes Vzz more positive, but uneven p orbitals, which aren't counted, often outweigh it.", "At Y, Ag and Si, a coarser mesh of k-points may change the gradient by up to a quarter, or by 0.04 × 10²¹ V/m² where it is small."]}, "run_times": {"this_property": ["r²SCAN single point with electric field gradients, 2 runs (5 atoms): 21 s (2,304 k-points) and 26 s (4,608 k-points) on 4 vCPUs (AMD EPYC).", "r²SCAN single point (5 atoms, 1,125 k-points): 15 s on 4 vCPUs (AMD EPYC).", "Together these used 4.1 vCPU-minutes."]}}